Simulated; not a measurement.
{"formula": "Sc2(SO4)3", "space_group": "R-3c", "property": "phonon spectrum", "method": {"name": "harmonic phonons by finite displacements in r²SCAN", "program": "Our DFT code for the forces and phonopy 4.13 for the interpolation, with our own scripts for the force constants and sums", "known_error": "In our tests of r²SCAN, 11 of 136 crystals with a measured structure had an imaginary mode, and in 7 crystals whose lowest mode was at 20i to 73i cm⁻¹, VASP's lay within 9 cm⁻¹ of it."}, "notes": ["The force constants are from frozen waves at 4 distinct wavevectors, on a superlattice that is at least 17 Å across.", "The LO–TO splitting is from Born charges and ε∞ found by perturbation theory in our DFT code with r²SCAN.", "The optical frequencies at Γ are without the shift of the longitudinal modes.", "The zone's boundary is listed only where a wave doubles the cell.", "The dispersion's lines are in the reciprocal axes of the conventional cell, and run from Γ up to the wave that doubles the primitive cell. A point with * is interpolated, which is least sure for the lowest branches, and can make a real mode imaginary. At ζ = 0 the longitudinal modes have their shift for that direction. Only the lowest and the highest modes are listed, and … stands for the rest.", "A negative frequency is an imaginary one.", "Wavevectors q are in the reciprocal axes of the conventional cell.", "The remaining notes are on the crystal's structure and ground state.", "The gap in r²SCAN is typically 20 to 30% too narrow, by our tests."], "caution": "Some of these results are doubtful; see the notes after them.", "values": {"has_imaginary_modes": true, "most_imaginary_frequency_cm-1": -34, "most_imaginary_at": "Γ", "highest_frequency_cm-1": 1293, "optical_frequencies_at_gamma_cm-1": [-34, 10, 10, 75, 75, 93, 93, 101, 108, 109, 109, 121, 123, 128, 138, 143, 143, 145, 145, 151, 151, 158, 158, 162, 184, 184, 197, 227, 227, 230, 230, 245, 260, 271, 271, 300, 301, 305, 305, 309, 317, 317, 319, 319, 329, 415, 415, 435, 435, 439, 439, 440, 441, 444, 452, 452, 455, 593, 593, 597, 597, 600, 602, 612, 612, 612, 619, 619, 622, 652, 654, 654, 669, 669, 675, 1085, 1085, 1086, 1086, 1090, 1099, 1099, 1099, 1102, 1102, 1112, 1112, 1112, 1113, 1113, 1125, 1125, 1127, 1129, 1129, 1134, 1260, 1279, 1283], "highest_longitudinal_frequency_at_gamma_cm-1": 1293, "frequencies_at_zone_boundary_cm-1": {"q = (1/2, 0, 1/2)": [-16, -16, 38, 38, 57, 57, 81, 81, 89, 89, 96, 96, 106, 106, 122, 122, 135, 135, 144, 144, 152, 152, 170, 170, 181, 181, 187, 187, 195, 195, 201, 201, 213, 213, 216, 216, 282, 282, 291, 291, 301, 301, 317, 317, 329, 329, 373, 373, 420, 420, 433, 433, 441, 441, 444, 444, 448, 448, 452, 452, 595, 595, 602, 602, 606, 606, 609, 609, 614, 614, 618, 618, 659, 659, 662, 662, 669, 669, 1086, 1086, 1086, 1086, 1091, 1091, 1103, 1103, 1108, 1108, 1111, 1111, 1113, 1113, 1119, 1119, 1121, 1121, 1133, 1133, 1268, 1268, 1280, 1280], "q = (0, 0, 3/2)": [25, 25, 57, 57, 57, 57, 90, 90, 90, 90, 91, 91, 108, 108, 108, 108, 123, 123, 155, 155, 155, 155, 166, 166, 186, 186, 190, 190, 190, 190, 203, 203, 203, 203, 223, 223, 288, 288, 293, 293, 293, 293, 316, 316, 316, 316, 394, 394, 424, 424, 424, 424, 442, 442, 446, 446, 446, 446, 452, 452, 601, 601, 601, 601, 601, 601, 612, 612, 612, 612, 617, 617, 662, 662, 662, 662, 667, 667, 1085, 1085, 1085, 1085, 1092, 1092, 1105, 1105, 1105, 1105, 1111, 1111, 1111, 1111, 1125, 1125, 1125, 1125, 1127, 1127, 1259, 1259, 1287, 1287], "q = (0, 1/2, 1)": [28, 50, 52, 61, 63, 63, 70, 73, 77, 78, 89, 96, 97, 101, 111, 116, 117, 117, 131, 136, 136, 141, 152, 161, 163, 166, 174, 184, 192, 194, 222, 226, 234, 249, 262, 266, 270, 275, 296, 301, 305, 307, 309, 317, 318, 329, 344, 346, 420, 423, 423, 428, 440, 441, 443, 446, 446, 449, 451, 457, 594, 597, 599, 600, 607, 607, 608, 609, 611, 615, 618, 621, 655, 658, 665, 667, 669, 669, 1085, 1087, 1088, 1088, 1091, 1092, 1100, 1100, 1105, 1111, 1113, 1114, 1117, 1117, 1118, 1118, 1120, 1123, 1128, 1128, 1254, 1276, 1278, 1285]}, "dispersion_cm-1": {"(ζ, 0, 0)": {"ζ = 0": [-34, 0, 0, 0, 10, 10, 75, 75, 93, 93, 101, 108, 109, 109, 121, 123, 128, 138, 143, 144, 145, 145, "…", 1134, 1260, 1273, 1279, 1283], "ζ = 3/4*": [-6, 25, 45, 49, 59, 61, 66, 76, 85, 89, 96, 102, 106, 112, 114, "…", 1133, 1251, 1271, 1282, 1287], "ζ = 3/2": [28, 50, 52, 61, 63, 63, 70, 73, 77, 78, 89, 96, 97, 101, 111, "…", 1128, 1254, 1276, 1278, 1285]}, "(ζ, ζ, 0)": {"ζ = 0": [-34, 0, 0, 0, 10, 10, 75, 75, 93, 93, 101, 108, 109, 109, 121, 123, 128, 138, 143, 144, 145, 145, "…", 1134, 1260, 1273, 1279, 1283], "ζ = 1/3*": [10, 18, 38, 44, 52, 62, 66, 75, 86, 88, 99, 103, 103, 108, 115, "…", 1130, 1262, 1272, 1276, 1284], "ζ = 1/2": [28, 50, 52, 61, 63, 63, 70, 73, 77, 78, 89, 96, 97, 101, 111, "…", 1128, 1254, 1276, 1278, 1285]}, "(0, 0, ζ)": {"ζ = 0": [-34, 0, 0, 0, 10, 10, 75, 75, 93, 93, 101, 108, 109, 109, 121, 123, 131, 138, 143, 143, 145, 145, 151, 151, "…", 1134, 1225, 1279, 1283, 1293], "ζ = 3/4*": [-22, 19, 27, 27, 53, 53, 70, 70, 92, 94, 94, 106, 110, 110, 118, 128, 130, 130, 134, 146, 146, 154, 154, "…", 1131, 1236, 1277, 1282, 1291], "ζ = 3/2": [25, 25, 57, 57, 57, 57, 90, 90, 90, 90, 91, 91, 108, 108, 108, 108, 123, 123, 155, 155, 155, 155, 166, 166, 186, 186, 190, 190, 190, 190, 203, 203, 203, 203, 223, 223, 288, 288, 293, 293, 293, 293, 316, 316, 316, 316, "…", 1111, 1111, 1111, 1111, 1125, 1125, 1125, 1125, 1127, 1127, 1259, 1259, 1287, 1287]}}, "density_of_states": {"bin_width_cm-1": 100, "percent_of_modes": [11, 18, 10, 7, 12, 3, 15, 0, 0, 0, 6, 14, 4], "percent_imaginary": 0.2}, "mean_frequency_cm-1": null, "zero_point_energy_meV_per_atom": null, "vibrational_entropy_J_per_K_mol_atoms": null, "isochoric_heat_capacity_J_per_K_mol_atoms": null}, "structure": {"cell": {"a": 8.791, "c": 22.628}, "sites": [["Sc", "12c", 0, 0, 0.1438], ["S", "18e", 0.2865, 0, 0.25], ["O", "36f", 0.0284, 0.206, 0.9084], ["O", "36f", 0.0286, 0.2055, 0.1974]], "relaxed_in": "r²SCAN", "starting_structure": "a measured one from the Crystallography Open Database"}, "ground_state": {"method": "r²SCAN", "program": "our DFT code", "energy_above_hull_meV_per_atom": 0, "magnetic_order": "none"}, "notes_on_the_results": {"notes": ["There are imaginary modes at 2 of the 4 wavevectors that were calculated. The lowest calculated mode is 34i cm⁻¹ at Γ. It has 99% of its kinetic energy on O, and moves the atoms mostly perpendicular to c. O moves furthest. So the crystal would distort at 0 K, unless zero-point motion prevents it. Heat can make such a structure stable, which harmonic phonons can't show.", "The sums over the modes don't count as values, since they need every mode to be real. With every imaginary mode, which is 0.2% of all, taken as a real one of the same size, the sums over the zone give a mean frequency of 513 cm⁻¹, a zero-point energy of 95.4 meV per atom, and at 298 K an entropy of 18.6 and a heat capacity of 15.8 J/(K·mol of atoms). The lowest gap in the spectrum runs from 457 to 593 cm⁻¹."]}, "run_times": {"this_property": ["Our DFT code, r²SCAN single point (34 atoms, 32 k-points): 27 s on 4 vCPUs (AMD EPYC).", "Our DFT code, r²SCAN single point, 79 runs: from 12 s (34 atoms, 32 k-points) to 45 s (68 atoms, 16 k-points) on 16 vCPUs, summing to 37 min.", "Our DFT code, r²SCAN DFPT permittivity and Born charges with their ground state (34 atoms, 25 k-points, further k-points of its own for the field's response): 25 s on 16 vCPUs (AMD EPYC).", "phonopy, phonon spectrum and thermal properties from given force constants (34 atoms): 11 s on 4 vCPUs (AMD EPYC).", "phonopy, phonon density of states from given force constants (34 atoms): 5 s on 4 vCPUs (AMD EPYC).", "phonopy, phonon dispersion from given force constants (34 atoms): 2 s on 4 vCPUs (AMD EPYC).", "Together these used 10 vCPU-hours."]}}